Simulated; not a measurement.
{"formula": "ZrAgAl", "space_group": "Cmcm", "property": "relaxed structure and formation energy", "method": {"name": "r²SCAN", "program": "dft", "known_error": "On alloys and other crystals with few anions or none in our tests, it missed measured formation enthalpies by 0.05 eV per atom and volumes by 1.5% on average. Its competing phases and elements may have used any of our builds. Put on one zero, their energies agreed within 0.13 meV per atom in nine of ten, but about one magnetic run in fifty ended in another state."}, "notes": ["A learned potential took the relaxation's first steps, and DFT finished it. No distortion of lower symmetry was looked for, except any that an order of spins or orbitals brings, so the crystal may be unstable against one.", "The hull is built from a list of measured and predicted phases of these elements, in the same method. Most of those were relaxed by a learned potential and then loosely by DFT, which in a few left the potential's cell as it was.", "In our tests the cohesive energies of 22 transition metals missed by 0.4 eV per atom on average, and a compound carries its elements' errors in proportion.", "The states at the Fermi level are averaged over about 0.1 eV.", "The formation energy is relative to ω-Zr (lower in r²SCAN than its usual form), fcc Ag and fcc Al."], "values": {"formation_energy_eV_per_atom": -0.308, "energy_above_hull_meV_per_atom": 61, "cohesive_energy_eV_per_atom": 4.36, "band_gap_eV": 0.0, "states_at_fermi_level_per_eV_per_atom": 0.44, "unenhanced_sommerfeld_coefficient_mJ_per_K2_per_mol_of_atoms": 1.03, "density_g_per_cm3": 6.79, "volume_Å3_per_atom": 18.43, "magnetic_order": "none", "dimensions_of_bonding": 3, "is_polar": false, "nearest_neighbours_Å": {"Al–Al": 2.59, "Ag–Al": 2.67, "Zr–Ag": 2.89}, "neighbours": {"Zr": "5 Ag (1 at 2.89 and 4 at 3.12 Å), 6 Al (4 at 2.90 and 2 at 2.95 Å) and 2 Zr at 3.15 Å", "Ag": "1 Al at 2.67 Å, 5 Zr (1 at 2.89 and 4 at 3.12 Å) and 6 Ag (4 at 2.99 and 2 at 3.15 Å) [cuboctahedron]", "Al": "4 Al (2 at 2.59 and 2 at 3.15 Å), 1 Ag at 2.67 Å and 6 Zr (4 at 2.90 and 2 at 2.95 Å)"}, "lowest_mixture_of_other_formulas": [{"formula": "Zr4Al3", "space_group": "P6/mmm", "share_of_atoms": 0.389, "formation_energy_eV_per_atom": -0.512, "structure_is_from": "the Materials Project"}, {"formula": "Zr2AgAl3", "space_group": "P6_3/mmc", "share_of_atoms": 0.333, "formation_energy_eV_per_atom": -0.51, "structure_is_from": "our own calculations"}, {"formula": "Ag", "share_of_atoms": 0.278}], "energy_above_that_mixture_meV_per_atom": 61}, "structure": {"cell": {"a": 3.153, "b": 16.118, "c": 4.35}, "sites": [["Zr", "4c", 0, 0.1111, 0.25], ["Ag", "4c", 0, 0.2904, 0.25], ["Al", "4c", 0, 0.4562, 0.25]], "relaxed_in": "r²SCAN", "before_relaxation": {"source": "a calculated one from the Alexandria database", "space_group": "Cmcm", "cell": {"a": 3.167, "b": 16.226, "c": 4.379}, "sites": [["Zr", "4c", 0, 0.1108, 0.25], ["Ag", "4c", 0, 0.291, 0.25], ["Al", "4c", 0, 0.4564, 0.25]]}}, "notes_on_the_results": {"notes": ["Another structure of this formula, one built by analogy with a form of ZrCuAl, in space group Imma, lies 30 meV per atom below the crystal. That structure has a formation energy of −0.338 eV per atom and 18.3 Å³ per atom, and is listed with 6 atoms in its primitive cell. On its own mesh of k-points, that structure's gap is zero in r²SCAN.", "No lower state came from starting with parallel or opposed spins."]}, "run_times": {"relaxation_and_ground_state": ["The learned potential PET-MAD, first guess at the structure, which DFT may not use (6 atoms): 13 s on 4 vCPUs (AMD EPYC).", "r²SCAN single point, 9 runs (6 atoms): from 7 s to 21 s (both of those: 336 k-points, spin-polarised, light settings) on 4 vCPUs, summing to 1.9 min.", "r²SCAN single point, 4 runs (12 atoms, spin-polarised, light settings): from 11 s (160 k-points) to 29 s (192 k-points) on 16 vCPUs (Intel Xeon), summing to 69 s.", "r²SCAN relaxation (6 atoms, 384 k-points, 5 steps): 22 s on 4 vCPUs (Intel Xeon).", "r²SCAN single point with band energies (6 atoms, 400 k-points, bands at 319 k-points): 13 s on 16 vCPUs (Intel Xeon).", "Together these used 32 vCPU-minutes."]}}